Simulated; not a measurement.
{"material": "R-3m Sb(0001) on P6₃/mmc Hf₂S(0001)", "family": "joints between two conductors", "design": {"substrate": "Hf2S", "film": "Sb", "fit": 1}, "method": "One abrupt interface between two stoichiometric slabs in vacuum, at 0 K, with the film strained to the substrate. Indices are on the axes of each space group's standard setting. Each crystal was relaxed beforehand in r²SCAN+rVV10 in VASP. The learned potential PET-MAD ranked its faces and endings, and with D3 chose the arrangement, and but for magnetic metals and some other magnets set the film's thinning and inner displacements and each slab's far face, which DFT holds as they are. r²SCAN+rVV10 in our DFT code (PAW, 480 eV, dipole correction) relaxed up to 6 Å on each side of the interface, and the same atoms of each slab alone, for up to three pairs of endings. The values are those of the pair with the highest work of separation less the cost of its two cuts, which is the potential's less what the bare slabs gain in DFT.", "check_against_measurements": {"summary": "The works were compared with published values for 30 pairs. The 6 pairs of solid elements, whose values rest on estimated surface energies, were 0.27 J/m² off (root mean square), but the 24 of a metal on a carbide, nitride or boride, mostly measured as liquid drops and then raised by 28% (the median by which the solid metals' calculated surface energies exceed their liquids' measured surface tensions), were 1.3 J/m² too high on average, and their differences hardly beat predicting none (1.15 against 1.26 J/m²). The work functions of 41 faces, nearly all of elements, were 0.31 eV off, and 0.11 eV too low on average. Works between other compounds, and the distance, are unchecked. About a fifth of the library was added after this comparison: most of its magnets, ordered alloys and semimetals, every crystal of over 24 atoms, and those with Pr, Nd or a noble gas.", "properties": {"work of separation": {"bar": "missed, with an error in a change of 1.18 J/m², against a bar of 0.45 and 1.44 for predicting no change", "least_change_taken_as_resolved": "1.45 J/m²"}, "contact potential": {"bar": "missed, with an error in a change of 0.41 eV, against a bar of 0.30 and 0.82 for predicting no change", "least_change_taken_as_resolved": "0.45 eV"}}}, "warnings": ["Nothing tests how far the two crystals would react in time, or whether this interface could be grown. Other faces, endings or oxygen contents can give very different values."], "caution": "Some of these results are doubtful; see the notes after them.", "substrate": {"formula": "Hf2S", "space_group": "P6_3/mmc", "lattice_lengths_A": [3.366, 3.366, 11.71], "face": "(0001)", "cells_in_the_ending": 1, "outer_planes_before_relaxing": "Hf, Hf at 2.3 Å", "on_the_relaxed_bare_face": "each element's outermost atom lies at a depth of 0.0 Å for Hf and 4.1 Å for S", "bare_work_function_eV": 4.49}, "film": {"formula": "Sb", "space_group": "R-3m", "lattice_lengths_A": [4.33, 4.33, 11.337], "face": "(0001)", "cells_in_the_ending": 1, "outer_planes_before_relaxing": "Sb, Sb at 1.5 Å", "note": "The lattice lengths are the unstrained crystal's, and the bare levels the strained film's.", "bare_work_function_eV": 4.45}, "fit": "7 cells of Sb(0001) on 12 of Hf₂S(0001), with [5-4-10] along [1-100], in 117.7 Å² and 128 atoms; the film is strained by +1.8% and +1.8% in the plane and −2.4% along its normal", "values": {"work_of_separation_J_per_m2": 2.4, "shortest_distance_across_A": 2.87, "contact_potential_eV": -0.04}, "standard_errors": {}, "definitions": {"work_of_separation_J_per_m2": "The energy to part the interface into two relaxed slabs, with the film still strained.", "shortest_distance_across_A": "The shortest distance between an atom of the substrate and one of the film.", "contact_potential_eV": "The film's work function less the substrate's, on the bare faces that join."}, "search": ["the learned potential PET-MAD, with D3's dispersion, relaxed 32 placings of 2 pairs of endings, and has a work of separation of 2.54 J/m² for this one", "Hf₂S ends, before relaxing and in one cell of its face, in Hf, Hf at 2.3 Å", "Sb ends, before relaxing and in one cell of its face, in Sb, Sb at 1.5 Å"], "other_endings": [], "bonding": "shortest distance across 2.87 Å (Sb–Hf, the film's atom first); contacts within 1.17 times their covalent radii and 0.7 Å of both atoms' shortest: Sb–Hf 22.9 per nm² at 2.87–3.28 Å", "structure": {"cell_A": [[0.0, 11.659, 0.0], [-10.097, -5.83, 0.0], [0.0, 0.0, 38.4]], "symbols": "S Hf Hf S Hf Hf S Hf Hf S Hf Hf S Hf Hf S Hf Hf S Hf Hf S Hf Hf S Hf Hf S Hf Hf S Hf Hf S Hf Hf S Hf Hf S Hf Hf S Hf Hf S Hf Hf S Hf Hf S Hf Hf S Hf Hf S Hf Hf S Hf Hf S Hf Hf S Hf Hf S Hf Hf Sb Sb Sb Sb Sb Sb Sb Sb Sb Sb Sb Sb Sb Sb Sb Sb Sb Sb Sb Sb Sb Sb Sb Sb Sb Sb Sb Sb Sb Sb Sb Sb Sb Sb Sb Sb Sb Sb Sb Sb Sb Sb Sb Sb Sb Sb Sb Sb Sb Sb Sb Sb Sb Sb Sb Sb", "substrate_atoms": 72, "positions_from_the_learned_potential_A": [[-8.42, -2.92, 6.82], [-8.41, -0.97, 8.35], [-6.73, -1.94, 10.76], [-8.4, -2.9, 12.56], [-6.73, -1.91, 14.37], [-8.47, -1.04, 16.78], [-5.05, 8.74, 6.82], [-5.05, -0.97, 8.35], [-3.37, 9.72, 10.76], [-5.06, -2.9, 12.55], [-3.37, -1.93, 14.31], [-4.95, -0.99, 16.78], [-6.73, -0.0, 6.82], [-6.73, 1.94, 8.35], [-5.05, 0.97, 10.76], [-6.73, 0.0, 12.58], [-5.07, 0.96, 14.37], [-6.76, 2.03, 16.77], [-8.42, 2.91, 6.82], [-8.41, 4.86, 8.35], [-6.73, 3.89, 10.76], [-8.41, 2.9, 12.55], [-6.74, 3.87, 14.31], [-8.43, 4.93, 16.58], [-3.37, -0.0, 6.82], [-3.36, 1.94, 8.35], [-1.68, 0.97, 10.76], [-3.38, 0.01, 12.56], [-1.7, 0.97, 14.27], [-3.34, 1.93, 16.67], [-5.05, 2.91, 6.82], [-5.05, 4.86, 8.35], [-3.37, 3.89, 10.76], [-5.06, 2.9, 12.55], [-3.39, 3.87, 14.26], [-5.07, 4.98, 16.58], [-6.73, 5.83, 6.82], [-6.73, 7.77, 8.35], [-5.05, 6.8, 10.76], [-6.73, 5.82, 12.54], [-5.04, 6.84, 14.26], [-6.75, 7.76, 16.67], [-0.0, 11.66, 6.82], [-10.1, -3.89, 8.35], [-8.41, 6.8, 10.76], [-10.1, -5.83, 12.53], [-8.4, -4.84, 14.27], [-0.05, 1.89, 16.59], [-1.68, 2.91, 6.82], [-1.68, 4.86, 8.35], [-0.0, 3.89, 10.76], [-1.68, 2.92, 12.54], [-10.08, -1.94, 14.31], [-1.78, 4.78, 16.58], [-3.37, 5.83, 6.82], [-3.36, 7.77, 8.35], [-1.68, 6.8, 10.76], [-3.37, 5.83, 12.53], [-1.65, 6.78, 14.26], [-3.24, 7.72, 16.58], [-0.0, 5.83, 6.82], [-10.1, 1.94, 8.35], [-8.41, 0.97, 10.76], [-10.08, -0.0, 12.55], [-8.39, 0.95, 14.37], [-0.0, 7.79, 16.67], [-1.68, 8.74, 6.82], [-1.68, 10.68, 8.35], [-0.0, 9.72, 10.76], [-1.69, 8.75, 12.54], [-10.09, 3.87, 14.26], [-1.6, 10.66, 16.59], [-6.25, 2.51, 31.58], [-6.73, 0.01, 30.12], [-4.32, 0.84, 27.83], [-4.8, -1.66, 26.38], [-6.72, 0.01, 24.17], [-4.35, 0.88, 22.71], [-6.38, 2.4, 20.7], [-6.72, 0.0, 19.03], [-9.13, -0.82, 31.58], [-9.61, -3.32, 30.12], [-7.21, -2.49, 27.83], [-7.68, 6.67, 26.38], [-9.61, -3.32, 24.17], [-7.16, -2.48, 22.71], [-8.96, -0.92, 20.68], [-8.6, -3.4, 19.02], [-4.8, -1.66, 31.58], [-5.28, 7.5, 30.12], [-2.88, 8.34, 27.83], [-3.36, 5.84, 26.38], [-5.28, 7.5, 24.17], [-2.93, 8.31, 22.67], [-4.79, -1.48, 20.7], [-4.79, 7.89, 18.96], [-1.92, 1.67, 31.58], [-2.4, -0.82, 30.12], [-10.09, -5.82, 27.83], [-0.47, 9.17, 26.38], [-2.4, -0.83, 24.17], [-10.09, -5.82, 22.69], [-1.47, 2.81, 19.04], [-2.84, 0.08, 19.02], [-7.69, 6.67, 31.58], [-8.17, 4.17, 30.12], [-5.76, 5.0, 27.83], [-6.24, 2.51, 26.38], [-8.17, 4.17, 24.17], [-5.72, 4.98, 22.66], [-6.93, 5.71, 19.04], [-8.72, 3.3, 19.01], [-3.36, 5.84, 31.58], [-3.84, 3.34, 30.12], [-1.44, 4.17, 27.83], [-1.91, 1.67, 26.38], [-3.84, 3.34, 24.17], [-1.44, 4.22, 22.67], [-3.36, 5.83, 20.7], [-4.42, 3.56, 18.96], [-0.48, 9.17, 31.58], [-0.96, 6.67, 30.12], [-8.65, 1.67, 27.83], [-9.13, -0.83, 26.38], [-0.95, 6.67, 24.17], [-8.66, 1.63, 22.71], [-1.68, 8.96, 19.05], [-0.86, 6.04, 18.96]], "relaxed_positions_A": [[-8.42, -2.92, 6.82], [-8.41, -0.97, 8.35], [-6.73, -1.94, 10.76], [-8.4, -2.9, 12.53], [-6.72, -1.93, 14.35], [-8.46, -1.05, 16.76], [-5.05, 8.74, 6.82], [-5.05, -0.97, 8.35], [-3.37, 9.72, 10.76], [-5.06, -2.89, 12.52], [-3.37, -1.93, 14.28], [-4.95, -0.97, 16.75], [-6.73, -0.0, 6.82], [-6.73, 1.94, 8.35], [-5.05, 0.97, 10.76], [-6.73, -0.0, 12.56], [-5.06, 0.98, 14.35], [-6.79, 2.02, 16.75], [-8.42, 2.91, 6.82], [-8.41, 4.86, 8.35], [-6.73, 3.89, 10.76], [-8.41, 2.89, 12.53], [-6.74, 3.88, 14.29], [-8.47, 4.92, 16.58], [-3.37, -0.0, 6.82], [-3.36, 1.94, 8.35], [-1.68, 0.97, 10.76], [-3.39, 0.0, 12.53], [-1.7, 0.98, 14.23], [-3.34, 1.99, 16.63], [-5.05, 2.91, 6.82], [-5.05, 4.86, 8.35], [-3.37, 3.89, 10.76], [-5.07, 2.9, 12.52], [-3.38, 3.88, 14.22], [-5.04, 4.95, 16.55], [-6.73, 5.83, 6.82], [-6.73, 7.77, 8.35], [-5.05, 6.8, 10.76], [-6.74, 5.82, 12.51], [-5.05, 6.81, 14.22], [-6.73, 7.73, 16.63], [-0.0, 11.66, 6.82], [-10.1, -3.89, 8.35], [-8.41, 6.8, 10.76], [-10.1, -5.83, 12.5], [-8.41, -4.85, 14.24], [-0.04, 1.86, 16.58], [-1.68, 2.91, 6.82], [-1.68, 4.86, 8.35], [-0.0, 3.89, 10.76], [-1.68, 2.92, 12.51], [-10.09, -1.95, 14.3], [-1.79, 4.83, 16.56], [-3.37, 5.83, 6.82], [-3.36, 7.77, 8.35], [-1.68, 6.8, 10.76], [-3.37, 5.83, 12.49], [-1.67, 6.79, 14.22], [-3.31, 7.71, 16.54], [-0.0, 5.83, 6.82], [-10.1, 1.94, 8.35], [-8.41, 0.97, 10.76], [-10.08, -0.01, 12.52], [-8.41, 0.95, 14.34], [-0.03, 7.79, 16.62], [-1.68, 8.74, 6.82], [-1.68, 10.68, 8.35], [-0.0, 9.72, 10.76], [-1.69, 8.75, 12.51], [-10.09, 3.87, 14.23], [-1.59, 10.7, 16.56], [-6.23, 2.51, 31.59], [-6.71, 0.01, 30.13], [-4.3, 0.84, 27.84], [-4.78, -1.66, 26.38], [-6.7, 0.01, 24.18], [-4.34, 0.88, 22.67], [-6.37, 2.46, 20.63], [-6.69, 0.01, 19.06], [-9.11, -0.82, 31.59], [-9.59, -3.32, 30.13], [-7.19, -2.49, 27.84], [-7.67, 6.67, 26.38], [-9.59, -3.32, 24.18], [-7.14, -2.48, 22.68], [-8.97, -0.98, 20.56], [-8.48, -3.47, 18.98], [-4.78, -1.66, 31.59], [-5.27, 7.51, 30.13], [-2.86, 8.34, 27.84], [-3.34, 5.84, 26.38], [-5.26, 7.5, 24.18], [-2.9, 8.3, 22.68], [-4.72, -1.5, 20.61], [-4.86, 7.8, 18.96], [-1.9, 1.67, 31.59], [-2.38, -0.82, 30.13], [-10.07, -5.82, 27.84], [-0.45, 9.17, 26.38], [-2.38, -0.82, 24.18], [-10.07, -5.83, 22.7], [-1.35, 2.94, 18.99], [-2.85, 0.21, 18.97], [-7.67, 6.67, 31.59], [-8.15, 4.17, 30.13], [-5.74, 5.0, 27.84], [-6.22, 2.51, 26.38], [-8.15, 4.17, 24.18], [-5.68, 5.0, 22.66], [-6.87, 5.54, 18.99], [-8.82, 3.22, 19.0], [-3.34, 5.84, 31.59], [-3.82, 3.34, 30.13], [-1.42, 4.17, 27.84], [-1.9, 1.67, 26.38], [-3.82, 3.34, 24.18], [-1.44, 4.23, 22.66], [-3.36, 5.84, 20.79], [-4.3, 3.6, 18.97], [-0.46, 9.17, 31.59], [-0.94, 6.67, 30.13], [-8.63, 1.67, 27.84], [-9.11, -0.82, 26.38], [-0.93, 6.67, 24.18], [-8.64, 1.63, 22.68], [-1.86, 9.01, 18.93], [-0.89, 6.12, 18.96]], "largest_force_eV_per_A": 0.039}, "notes_on_the_results": {"warnings": ["Sb has few states at its Fermi level, which its faces, strain or doping can therefore move, and it's calculated without spin–orbit coupling.", "The joined cell has rearranged, moving an atom of Sb in Sb by 2.1 Å, and another search could end elsewhere."]}, "run_times": ["structure search with the learned potential PET-MAD and D3 (128 atoms): 142 s on 16 vCPUs (Intel Xeon).", "r²SCAN+rVV10 relaxation of a slab in our DFT code, 3 runs (56 to 128 atoms): 32 to 359 s each on 16 vCPUs (AMD EPYC).", "r²SCAN+rVV10 single point of a slab in our DFT code (128 atoms): 582 s on 60 vCPUs (AMD EPYC).", "r²SCAN+rVV10 single point of a slab in our DFT code, 2 runs (56 to 72 atoms): 129 to 170 s each on 16 vCPUs (AMD EPYC)."]}